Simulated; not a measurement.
{"formula": "AlCmO3", "space_group": "R-3c", "property": "lattice thermal conductivity", "of": {"temperature_K": 300}, "method": {"name": "the phonons' Boltzmann equation with three-phonon, four-phonon and isotope scattering but none by spins, and wave-like tunnelling between branches, on forces from r²SCAN", "program": "The DFT code, phono3py 4.13 and FourPhonon 1.3, with our own scripts for the force constants", "known_error": "In our test of r²SCAN near 300 K on 44 crystals that are bonded in three dimensions, it lay typically 13% above single crystals' measured values and 50% above polycrystals', and one in ten was off by a factor of 2. None of those was a metal or a magnet, or held hydrogen."}, "notes": ["The crystal is taken as perfectly ordered, and any mixing of its elements on one kind of site, as in a solid solution, would usually lower the conductivity, and greatly if their masses differ widely.", "The conductivity is a mean over directions, for the perfect lattice as it is at 0 K, whether or not that survives to this temperature.", "The force constants were fitted to the forces in 96 randomly displaced supercells, with Born charges found by perturbation theory with PBEsol+U, on the crystal as relaxed in that, with a U of 4 eV on Cm.", "The forces are those of the antiferromagnetic state that was calculated, at 0 K. Heat that the spins carry is left out, and so is their scattering of phonons. That scattering would lower the lattice's part, above all where the spins are disordered. In our test at 300 K, MnF₂, MnO and MnTe, and NiO and Fe₂O₃ with a U, came out at 0.7 to 1.4 times their measured conductivities, but Cr₂O₃ at 3.4 times.", "The strongest bonds set the cubic forces' share, which says little of a loosely held atom.", "The carriers' medians are weighted by the heat that each mode carries, and that of the free path needn't be the product of the other two. These medians follow whichever modes still carry the heat, so more scattering can raise them.", "Branches are counted from the lowest at each wavevector.", "The phonons' mesh has 1,215 wavevectors, and a listed mode's share of the heat is that of all its equivalent wavevectors together. The modes nearest Γ also stand for the longer waves that the mesh misses, so their shares, and those of the lowest frequencies, depend on the mesh. The four-phonon rates are sampled at random, so the lifetime and share of a mode that is scattered mostly that way can be far off.", "Tunnelling between branches is in the conductivity, and is left out of the shares of the heat and of the medians.", "The heat capacity and the diffusivity too are the vibrations' alone.", "Cm is taken as one isotope, and the defects that radioactive decay leaves in a real crystal, which lower its conductivity, are left out.", "Wavevectors q are in the reciprocal axes of the conventional cell.", "The vibrations are calculated without spin–orbit coupling, which can shift them with such heavy atoms.", "We haven't tested the vibrations of any compound of Np, Pu, Am or Cm against measurement.", "The remaining notes are on the crystal's structure and ground state.", "Nearly all the compounds of Cm from which the hull is built are copies of like elements' compounds, so a missing competing phase is likelier than usual.", "The gap in r²SCAN is typically 20 to 30% too narrow, by our tests.", "With spin–orbit coupling a gap in r²SCAN is usually too narrow, so it needn't be nearer the real one than the gap without.", "r²SCAN can choose the wrong magnetic order, or give one to a crystal that really has none."], "structure": {"cell": {"a": 5.333, "c": 12.881}, "sites": [["Al", "6b", 0, 0, 0], ["Cm", "6a", 0, 0, 0.25], ["O", "18e", 0.4444, 0, 0.25]], "relaxed_in": "r²SCAN", "starting_structure": "a guess, made by putting other elements into another crystal's structure, with its cell estimated from like compounds, by learned potentials and a fit to DFT's volumes"}, "values": {"conductivity_W_per_m_K": 6.9, "conductivity_by_axis_W_per_m_K": {"a": 6.0, "b": 6.0, "c": 8.7}, "isotopically_pure_conductivity_W_per_m_K": 6.9, "conductivity_in_100_nm_grains_W_per_m_K": 5.5, "conductivity_by_axis_within_one_100_nm_grain_W_per_m_K": {"a": 4.7, "b": 4.7, "c": 7.0}, "frequency_below_which_heat_is_carried_in_100_nm_grains_cm-1": {"50%": 213, "90%": 494}, "percent_of_heat_by_the_lowest_three_branches_in_100_nm_grains": 34, "lattice_thermal_diffusivity_mm2_per_s": 2.4, "isochoric_heat_capacity_MJ_per_m3_K": 2.93, "heat_carriers": {"median_free_path_nm": 4.7, "median_speed_km_per_s": 3.0, "median_lifetime_ps": 3.7, "percent_of_heat_capacity_that_carries_half_the_heat": 6.6}, "frequency_below_which_heat_is_carried_cm-1": {"50%": 89, "90%": 466}, "percent_of_heat_by_frequency_cm-1": {"0 to 100": 52, "100 to 200": 6, "200 to 300": 12, "300 to 400": 13, "400 to 500": 9, "500 to 600": 5, "over 600": 2}, "percent_of_heat_by_branch": {"1": 12, "2": 21, "3": 15, "4": 3, "5": 2, "6": 2, "7 to 30": 46}, "modes_that_carry_the_most_heat": [{"branch": 3, "at": "q = (1/9, 0, 1/5)", "equivalent_wavevectors": 6, "frequency_cm-1": 57, "speed_km_per_s": 5.2, "lifetime_ps": 30, "percent_of_heat": 4.1}, {"branch": 2, "at": "q = (1/9, 0, 0)", "equivalent_wavevectors": 6, "frequency_cm-1": 27, "speed_km_per_s": 3.3, "lifetime_ps": 54, "percent_of_heat": 3.7}, {"branch": 3, "at": "q = (1/9, 0, 0)", "equivalent_wavevectors": 6, "frequency_cm-1": 47, "speed_km_per_s": 5.0, "lifetime_ps": 16, "percent_of_heat": 2.5}, {"branch": 2, "at": "q = (0, 1/9, 1/5)", "equivalent_wavevectors": 6, "frequency_cm-1": 35, "speed_km_per_s": 3.4, "lifetime_ps": 39, "percent_of_heat": 2.2}, {"branch": 2, "at": "q = (1/9, 0, 1/5)", "equivalent_wavevectors": 6, "frequency_cm-1": 32, "speed_km_per_s": 3.0, "lifetime_ps": 41, "percent_of_heat": 1.9}, {"branch": 3, "at": "q = (0, 0, 1/5)", "equivalent_wavevectors": 2, "frequency_cm-1": 32, "speed_km_per_s": 6.0, "lifetime_ps": 40, "percent_of_heat": 1.9}, {"branch": 1, "at": "q = (1/9, 0, 0)", "equivalent_wavevectors": 6, "frequency_cm-1": 26, "speed_km_per_s": 3.0, "lifetime_ps": 32, "percent_of_heat": 1.8}, {"branch": 3, "at": "q = (0, 1/9, 1/5)", "equivalent_wavevectors": 6, "frequency_cm-1": 52, "speed_km_per_s": 5.0, "lifetime_ps": 14, "percent_of_heat": 1.8}], "heat_capacity_weighted_anharmonic_linewidth_percent_of_frequency": 2.3, "cubic_forces_at_classical_thermal_displacements_percent_of_harmonic": 11, "four_phonon_percent_of_heat_carrying_phonons_scattering": 18, "tunnelling_percent_of_conductivity": 8}, "ground_state": {"method": "r²SCAN", "program": "dft", "energy_above_hull_meV_per_atom": 0, "magnetic_order": "antiferromagnetic"}, "notes_on_the_results": {"notes": ["The conductivity would be 29% higher without four-phonon scattering, and 2% lower in the relaxation-time approximation.", "Our own correction for the longest sound waves, which phono3py's mesh samples poorly, gives 8% of the conductivity.", "The grains' walls are taken to scatter every phonon. The conductivity in grains includes 0.52 W/(m K) of tunnelling, which was calculated again with the walls' scattering added to the modes' widths. The values by axis within one grain include tunnelling.", "Tunnelling isn't calculated again for the mean values without four-phonon scattering and with one isotope of each element, but is held at 0.53 W/(m K).", "By the fitted force constants, the lowest optical mode at Γ is 46 cm⁻¹, with 62% of its kinetic energy on O and 38% on Cm; and the lowest mode of the waves that double the cell, at q = (0, 1/2, 1), is 54 cm⁻¹, with 91% of its kinetic energy on Cm. A mode can be low because its atoms are heavy, so these shares needn't show which atom is held most loosely.", "A separate calculation of its harmonic spectrum, by frozen waves, found no imaginary mode at its own wavevectors."]}, "run_times": {"this_property": ["Drawing of randomly displaced supercells: 1 s on 4 vCPUs (AMD EPYC).", "r²SCAN single point, 82 runs (spin-polarised): from 17 s (30 atoms, 24 k-points) to 2.1 min (50 atoms, 16 k-points) on 16 vCPUs, summing to 74 min.", "r²SCAN single point, 18 runs (spin-polarised): from 26 s (30 atoms, 9 k-points) to 2.2 min (30 atoms, 12 k-points) on 4 vCPUs, summing to 22 min.", "PBEsol+U single point, 2 runs (10 atoms, spin-polarised): 8 s (108 k-points) and 15 s (7×7×7 k-mesh) on 4 vCPUs (AMD EPYC).", "PBEsol+U relaxation (10 atoms, 108 k-points, spin-polarised, 6 steps): 24 s on 4 vCPUs (AMD EPYC).", "PBEsol+U single point with band energies, 3 runs (10 atoms, 7×7×7 k-mesh, spin-polarised): from 17 s (bands at 11 k-points) to 24 s (bands at 67 k-points) on 4 vCPUs (AMD EPYC), summing to 59 s.", "PBEsol+U DFPT permittivity and Born charges with their ground state (10 atoms, 108 k-points, 144-point k-mesh for the field's response in a reduced basis, 768-point k-mesh for the sum of the electric susceptibility, spin-polarised): 55 s on 16 vCPUs (AMD EPYC).", "phono3py and FourPhonon, phonon Boltzmann transport with three-phonon scattering and randomly sampled four-phonon processes, after a fit of force constants to given forces (10 atoms, 1,215 three-phonon q-points): 2.5 min on 16 vCPUs (AMD EPYC).", "Together these used 22 vCPU-hours."]}}